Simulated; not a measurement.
{"formula": "MgZnSe2", "space_group": "Pmn2_1", "property": "point defect", "of": {"defect": "Li on Zn's site"}, "method": {"name": "HSE06 supercell at one k-point, with the atoms held where r²SCAN+rVV10 left them after a search in PBEsol, and corrected for its size", "program": "VASP 6.6.1, with our DFT code for the band gap and the permittivities, and pydefect 0.10.1 for the correction", "known_error": "Only two deep acceptors' levels were checked, which were 0.06 and 0.13 eV deeper than measured; it binds localised holes less deeply than our study in r²SCAN, by up to 2 eV in the widest gaps."}, "notes": ["Charges from +1 to −1 were calculated, in a supercell of 48 atoms whose images lie 9.8 Å apart. There, at one mean-value k-point, away from Γ, VASP relaxed ten defect structures with PBEsol, and then, with r²SCAN+rVV10, the best at each charge that the defect held. A relaxation stops, often at its first step in the second functional, once it is predicted to gain under 4 meV more in the first or 8 meV in the second, and that gain is counted. One that runs out of steps may have up to 50 meV left. The size correction (after Kumagai and Oba) uses a static permittivity of 7.6 to 8.2 by axis.", "Only the nearest neighbours are listed, so longer bonds may be left out.", "The remaining notes are on the crystal's structure and ground state.", "The gap in r²SCAN+rVV10 is typically 20 to 30% too narrow, by our tests."], "caution": "Some of these results are doubtful; see the notes after them.", "values": {"host_band_gap_eV": 3.01, "stable_charges": [0, -1], "further_charges_may_be_stable": true, "transition_levels": [{"charges": "0/-1", "above_valence_band_eV": null, "below_conduction_band_eV": null}]}, "structure": {"cell": {"a": 4.079, "b": 7.131, "c": 6.657}, "sites": [["Mg", "2a", 0, 0.0864, 0], ["Zn", "2a", 0, 0.4209, 0.499], ["Se", "2a", 0, 0.0958, 0.6168], ["Se", "2a", 0, 0.4262, 0.129]], "relaxed_in": "r²SCAN+rVV10", "starting_structure": "a calculated one from the Alexandria database"}, "ground_state": {"method": "r²SCAN+rVV10", "program": "our DFT code", "energy_above_hull_meV_per_atom": 27, "magnetic_order": "none"}, "notes_on_the_results": {"notes": ["VASP then ran HSE06 on two of the defect's structures and on the perfect cell, with the atoms held. Those are the states that were stable in r²SCAN or might become so, and the hybrid hasn't tested any other charge. The valence-band top is the perfect cell's highest level, moved by r²SCAN's step from its k-point to the true top, and the gap of 3.0 eV is HSE06's by our DFT code.", "As the Fermi level rises through the gap, the defect's charge goes from 0 to −1. (0/−1) isn't settled: at a charge of 0, the study in r²SCAN, with self-interaction taken out, traps its hole, and the hybrid binds it less than that study does, and by under 0.6 eV if at all, on a structure from that study. It isn't known whether the defect can turn positive.", "Counting from the valence-band top, the study from r²SCAN+rVV10's energies, in the same gap, has (0/−1) at 0.54 eV. That study's energy at a charge of 0 isn't plain r²SCAN's, whose self-interaction tends to spread a carrier. The trapped hole's energy is taken from its orbital, as calculated in the same structure without that carrier.", "At a charge of −1, it has 4 Se at 2.48 to 2.52 Å, where Zn had 4 Se at 2.46 Å.", "With self-interaction taken out, the study in r²SCAN traps a hole 0.54 eV from the valence-band top, at a charge of 0. Methods can differ by half an eV or more on such a carrier, even on one structure.", "These further numbers aren't settled. A state at a charge of 0 isn't counted, since a carrier is bound less than in r²SCAN with its self-interaction taken out. If it is counted, then by HSE06's own states, at 0 and −1, (0/−1) lies 0.20 eV above the valence-band top. The energy of so spread a hole depends on the cell. At its one k-point, the perfect crystal's highest filled level lies 0.17 eV below the valence-band top, and the hole gains up to 0.11 eV by exchange with itself.", "No starting structure put a second hole into the first one's distortion, so a state with two may lie lower than any here, which would deepen its level or add one.", "HSE06 often makes so wide a gap too narrow, by a few tenths of an eV or, in the widest, by over 2 eV, so levels may lie further from one edge or both than is given, and one just inside the true gap may be missed.", "Another form of this crystal is 3 meV per atom lower, so this one may be unstable to a distortion that this supercell can't hold."]}, "run_times": {"this_property": ["Our DFT code, r²SCAN single point, 2 runs (8 atoms): 9 s (54 k-points) and 15 s (192 k-points) on 4 vCPUs (AMD EPYC).", "Our DFT code, r²SCAN single point with band energies, 3 runs (8 atoms): from 8 s (54 k-points, bands at 4 k-points) to 15 s (108 k-points, bands at 4 k-points) on 4 vCPUs (AMD EPYC), summing to 37 s.", "Our DFT code, HSE06 single point (8 atoms, 54 k-points): 28 s on 16 vCPUs (AMD EPYC).", "Our DFT code, r²SCAN DFPT Γ-point phonons, permittivity and Born charges with their ground state (8 atoms, 90 k-points, further k-points of its own for the field's response): 63 s on 16 vCPUs (AMD EPYC).", "pydefect, finite-size charge corrections, 17 runs: 2 to 3 s each on 4 vCPUs (AMD EPYC), summing to 37 s.", "Its runs, timed or not, include those on the perfect crystal, and the semilocal search for the defect's structures."]}}